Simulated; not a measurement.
{"formula": "CaAu3Si", "space_group": "P4/nmm", "property": "relaxed structure and formation energy", "method": {"name": "r²SCAN", "program": "our DFT code", "known_error": "On alloys and other crystals with few anions or none in our tests, it missed measured formation enthalpies by 0.05 eV per atom and volumes by 1.5% on average. Its competing phases and elements may have used any of our builds. Put on one zero, their energies agreed within 0.13 meV per atom in nine of ten, but about one magnetic run in fifty ended in another state."}, "notes": ["A learned potential took the relaxation's first steps, and DFT finished it. No distortion of lower symmetry was looked for, except any that an order of spins or orbitals brings, so the crystal may be unstable against one.", "The values with spin–orbit coupling rest on a further run, with no atom moved. All the others leave it out. In our tests on six compounds, our DFT code and VASP differed by 0.01 eV per atom on average in the coupling's effect on the formation energy.", "The hull is built from a list of measured and predicted phases of these elements, in the same method. Most of those were relaxed by a learned potential and then loosely by DFT, which in a few left the potential's cell as it was.", "In our tests the cohesive energies of 22 transition metals missed by 0.4 eV per atom on average, and a compound carries its elements' errors in proportion.", "The states at the Fermi level are averaged over about 0.1 eV.", "A label such as Au1 counts that element's sites, in the structure's order.", "The formation energy is relative to fcc Ca, fcc Au and diamond Si.", "Our list of phases has no other structure of this formula, so none was compared."], "values": {"formation_energy_eV_per_atom": -0.554, "energy_above_hull_meV_per_atom": 5, "cohesive_energy_eV_per_atom": 3.96, "band_gap_eV": 0.0, "states_at_fermi_level_per_eV_per_atom": 0.41, "unenhanced_sommerfeld_coefficient_mJ_per_K2_per_mol_of_atoms": 0.95, "density_g_per_cm3": 10.74, "volume_Å3_per_atom": 20.38, "magnetic_order": "none", "formation_energy_with_spin_orbit_eV_per_atom": -0.567, "band_gap_with_spin_orbit_eV": 0.0, "states_at_fermi_level_with_spin_orbit_per_eV_per_atom": 0.43, "dimensions_of_bonding": 3, "is_polar": false, "nearest_neighbours_Å": {"Au–Si": 2.34, "Ca–Au": 3.19}, "neighbours": {"Ca": "12 Au (4 at 3.19 and 8 at 3.46 Å) and 4 Si at 3.42 Å", "Au1": "1 Si at 2.34 Å, 4 Au at 2.86 Å and 4 Ca at 3.19 Å [1 more Si at 3.05 Å]", "Au2": "2 Si at 2.48 Å (180° apart), 6 Au (2 at 2.86 and 4 at 3.07 Å) and 4 Ca at 3.46 Å", "Si": "5 Au (1 at 2.34 and 4 at 2.48 Å) and 4 Ca at 3.42 Å [1 more Au at 3.05 Å]"}, "lowest_mixture_of_other_formulas": [{"formula": "Ca3Au9Si2", "space_group": "Pnnm", "share_of_atoms": 0.56, "formation_energy_eV_per_atom": -0.593, "structure_is_by_analogy": true}, {"formula": "Ca2Au6Si3", "space_group": "P-62m", "share_of_atoms": 0.44, "formation_energy_eV_per_atom": -0.515, "structure_is_from": "Alexandria"}], "energy_above_that_mixture_meV_per_atom": 5}, "structure": {"origin_choice": 2, "cell": {"a": 6.149, "c": 5.39}, "sites": [["Ca", "2a", 0.75, 0.25, 0], ["Au", "2c", 0.25, 0.25, 0.1565], ["Au", "4e", 0, 0, 0.5], ["Si", "2c", 0.25, 0.25, 0.723]], "relaxed_in": "r²SCAN", "before_relaxation": {"source": "a calculated one, made by putting other elements into a structure from the Materials Project or the Crystallography Open Database and relaxing it with the learned potential PET-OMat", "space_group": "P4/nmm", "origin_choice": 2, "cell": {"a": 6.144, "c": 5.493}, "sites": [["Ca", "2a", 0.75, 0.25, 0], ["Au", "2c", 0.25, 0.25, 0.1547], ["Au", "4e", 0, 0, 0.5], ["Si", "2c", 0.25, 0.25, 0.7257]]}}, "notes_on_the_results": {"notes": ["The relaxed crystal is itself among the listed phases, one from OQMD.", "No lower state came from starting with parallel spins."]}, "run_times": {"relaxation_and_ground_state": ["The learned potential PET-MAD, first guess at the structure, which DFT may not use (10 atoms): 8 s on 4 vCPUs (AMD EPYC).", "Our DFT code, r²SCAN single point, 5 runs (10 atoms): from 9 s (160 k-points, light settings) to 17 s (432 k-points) on 4 vCPUs (AMD EPYC), summing to 62 s.", "Our DFT code, r²SCAN relaxation (10 atoms, 180 k-points, 5 steps): 18 s on 4 vCPUs (AMD EPYC).", "Our DFT code, r²SCAN single point with band energies (10 atoms, 250 k-points, bands at 123 k-points): 11 s on 16 vCPUs (AMD EPYC).", "Our DFT code, r²SCAN single point with density of states (10 atoms, 108 k-points, 864-point k-mesh for the density of states): 11 s on 4 vCPUs (AMD EPYC).", "Our DFT code, r²SCAN+SOC single point with density of states (10 atoms, 108 k-points, 864-point k-mesh for the density of states): 26 s on 16 vCPUs (AMD EPYC).", "Together these used 16 vCPU-minutes."]}}